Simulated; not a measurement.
{"formula": "Sr3Mg2Sb4", "space_group": "C2/m", "property": "relaxed structure and formation energy", "method": {"name": "r²SCAN+rVV10", "program": "dft"}, "notes": ["A learned potential took the relaxation's first steps, and DFT finished it. No distortion of lower symmetry was looked for, except any that an order of spins or orbitals brings, so the crystal may be unstable against one.", "The values with spin–orbit coupling rest on a further run, with no atom moved. All the others leave it out.", "The hull is built from a list of measured and predicted phases of these elements, in the same method. Most of those were relaxed by a learned potential and then loosely by DFT, which in a few left the potential's cell as it was.", "The states at the Fermi level are averaged over about 0.1 eV.", "A label such as Sr1 counts that element's sites, in the structure's order.", "The formation energy is relative to fcc Sr (ferromagnetic in r²SCAN+rVV10, unlike the real metal; the moments lower that metal by about 8 meV per Sr atom), hcp Mg and rhombohedral Sb.", "Our list of phases has no other structure of this formula, so none was compared."], "values": {"formation_energy_eV_per_atom": -1.007, "energy_above_hull_meV_per_atom": 27, "cohesive_energy_eV_per_atom": 3.3, "band_gap_eV": 0.0, "states_at_fermi_level_per_eV_per_atom": 0.11, "unenhanced_sommerfeld_coefficient_mJ_per_K2_per_mol_of_atoms": 0.25, "density_g_per_cm3": 4.65, "volume_Å3_per_atom": 31.68, "magnetic_order": "none", "formation_energy_with_spin_orbit_eV_per_atom": -1.008, "band_gap_with_spin_orbit_eV": 0.0, "states_at_fermi_level_with_spin_orbit_per_eV_per_atom": 0.11, "dimensions_of_bonding": 3, "is_polar": false, "nearest_neighbours_Å": {"Sb–Sb": 2.85, "Mg–Sb": 2.86, "Sr–Sb": 3.34}, "neighbours": {"Sr1": "6 Sb (4 at 3.34 and 2 at 3.35 Å) and 4 Mg at 3.89 Å", "Sr2": "7 Sb at 3.37 to 3.65 Å and 3 Mg (1 at 3.69 and 2 at 3.77 Å)", "Mg": "4 Sb (3 at 2.86 and 1 at 2.92 Å), 2 Mg at 3.39 Å and 5 Sr (1 at 3.69, 2 at 3.77 and 2 at 3.89 Å)", "Sb1": "3 Mg at 2.86 Å and 4 Sr (1 at 3.35, 1 at 3.37 and 2 at 3.44 Å)", "Sb2": "1 Sb at 2.85 Å, 1 Mg at 2.92 Å and 6 Sr (2 at 3.34, 2 at 3.46 and 2 at 3.65 Å)"}, "lowest_mixture_of_other_formulas": [{"formula": "SrMg2Sb2", "space_group": "P-3m1", "share_of_atoms": 0.556, "formation_energy_eV_per_atom": -0.931, "structure_is_from": "the Materials Project"}, {"formula": "SrSb", "space_group": "P-62m", "share_of_atoms": 0.444, "formation_energy_eV_per_atom": -1.161, "structure_is_by_analogy": true}], "energy_above_that_mixture_meV_per_atom": 27}, "structure": {"cell": {"a": 17.245, "b": 4.707, "c": 7.59, "beta": 112.28}, "sites": [["Sr", "2a", 0, 0, 0], ["Sr", "4i", 0.1392, 0, 0.5688], ["Mg", "4i", 0.3237, 0, 0.0199], ["Sb", "4i", 0.2094, 0, 0.2108], ["Sb", "4i", 0.4942, 0, 0.3075]], "relaxed_in": "r²SCAN+rVV10", "before_relaxation": {"source": "a calculated one, made by putting other elements into a structure from the Materials Project or the Crystallography Open Database and relaxing it with the learned potential PET-OMat", "space_group": "C2/m", "cell": {"a": 17.337, "b": 4.773, "c": 7.623, "beta": 112.25}, "sites": [["Sr", "2a", 0, 0, 0], ["Sr", "4i", 0.1385, 0, 0.5728], ["Mg", "4i", 0.3249, 0, 0.0201], ["Sb", "4i", 0.2094, 0, 0.2106], ["Sb", "4i", 0.4967, 0, 0.3073]]}}, "notes_on_the_results": {"notes": ["The relaxed crystal is itself among the listed phases, one from Alexandria.", "No moments survive from a start with parallel spins.", "It has no gap, as the valence and conduction bands overlap, by at least 0.21 eV.", "With spin–orbit coupling it has no gap, as the valence and conduction bands overlap by at least 0.19 eV. Without it there is none, as they overlap by at least 0.21 eV. The two overlaps come from different k-points, so a change in them needn't all be the coupling's."], "on_the_method": {"known_error": "On compounds with a large volume per atom in our tests, it missed measured formation enthalpies by 0.06 eV per atom and volumes by 1.7% on average. Its competing phases and elements may have used any of our builds. Put on one zero, their energies agreed within 0.13 meV per atom in nine of ten, but about one magnetic run in fifty ended in another state."}}, "run_times": {"relaxation_and_ground_state": ["The learned potential PET-MAD, first guess at the structure, which DFT may not use (9 atoms): 13 s on 4 vCPUs (AMD EPYC).", "r²SCAN+rVV10 single point, 2 runs (9 atoms): 12 s (135 k-points, light settings) and 15 s (36 k-points, spin-polarised) on 4 vCPUs (AMD EPYC).", "r²SCAN+rVV10 single point, 2 runs (9 atoms): 9 s (135 k-points, spin-polarised, light settings) and 11 s (392 k-points) on 16 vCPUs (AMD EPYC).", "r²SCAN+rVV10 relaxation, 2 runs (9 atoms): 9 s (135 k-points, 5 steps) and 10 s (64 k-points, 6 steps) on 16 vCPUs (AMD EPYC).", "r²SCAN+rVV10 single point with band energies, 3 runs (9 atoms, 160 k-points): from 9 s (bands at 15 k-points) to 16 s (bands at 282 k-points) on 16 vCPUs (AMD EPYC), summing to 35 s.", "r²SCAN+rVV10 single point with density of states (9 atoms, 72 k-points, 576-point k-mesh for the density of states): 10 s on 16 vCPUs (AMD EPYC).", "r²SCAN+rVV10+SOC single point with density of states (9 atoms, 72 k-points, 576-point k-mesh for the density of states): 36 s on 16 vCPUs (AMD EPYC).", "r²SCAN+rVV10+SOC single point with band energies (9 atoms, 72 k-points, bands at 13 k-points): 15 s on 16 vCPUs (AMD EPYC).", "Together these used 39 vCPU-minutes."]}}